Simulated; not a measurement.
{"formula": "GaS2", "space_group": "P-1", "property": "band gap under pressure", "method": {"name": "r²SCAN+rVV10, from cells of slightly less and more volume with the shape and atoms relaxed, at 0 K", "program": "dft", "known_error": "In our tests of r²SCAN on nine mostly stiff crystals without moments, the gap's dE/d ln V was on average 1.0 eV from the measured one and its dE/dP 7 meV per GPa, though a soft crystal's error per GPa can be many times that."}, "notes": ["Its molecules, chains or layers are only weakly bound to one another, so the modulus, and any slope per GPa, is rough.", "The remaining notes are on the crystal's structure and ground state.", "The gap in r²SCAN+rVV10 is typically 20 to 30% too narrow, by our tests."], "caution": "Some of these results are doubtful; see the notes after them.", "structure": {"cell": {"a": 3.68, "b": 5.008, "c": 7.489, "alpha": 101.25, "beta": 96.86, "gamma": 96.01}, "sites": [["Ga", "2i", 0.21, 0.4938, 0.3301], ["S", "2i", 0.1502, 0.6793, 0.0863], ["S", "2i", 0.3166, 0.775, 0.6267]], "relaxed_in": "r²SCAN+rVV10", "starting_structure": "a calculated one from the Alexandria database"}, "values": {"gap_slope_with_pressure_meV_per_GPa": 15.5, "gap_slope_with_log_volume_eV": -0.3, "least_direct_gap_slope_with_log_volume_eV": -0.98, "hydrostatic_bulk_modulus_GPa": 19.2}, "ground_state": {"method": "r²SCAN+rVV10", "program": "dft", "energy_above_hull_meV_per_atom": 118, "band_gap_eV": 1.4, "magnetic_order": "none"}, "notes_on_the_results": {"notes": ["With 2% less and more volume (steps of 0.02 in ln V), and the shape and atoms relaxed, the pressure changes by +0.42 and −0.35 GPa, which is a bulk modulus of 19.2 GPa. Each 1% of volume changes a by 0.07%, b by 0.91% and c by 0.06%, and the angles too.", "The r²SCAN+rVV10 gap changes by +6 meV when squeezed and by −6 meV when stretched, so dE/d ln V is −0.30 eV and dE/dP is 15.5 meV per GPa.", "The least direct gap changes by +21 meV when squeezed and by −19 meV when stretched, so its dE/d ln V is −0.98 eV and its dE/dP is 51.1 meV per GPa.", "A slope of under 1 eV in the volume is within the method's error, so even its sign is unsure."]}, "run_times": {"this_property": ["r²SCAN+rVV10 relaxation in a fixed cell, 11 runs (6 atoms, 280 k-points): from 6 s (1 step) to 22 s (5 steps) on 16 vCPUs (AMD EPYC), summing to 2.2 min.", "r²SCAN+rVV10 single point with band energies, 3 runs (6 atoms, bands at 110 k-points): from 9 s (80 k-points) to 9 s (72 k-points) on 4 vCPUs (AMD EPYC), summing to 27 s.", "Together these used 38 vCPU-minutes."]}}